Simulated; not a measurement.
{"formula": "CaGa2O4", "space_group": "P2_1/c", "property": "point defect", "of": {"defect": "interstitial H"}, "method": {"name": "HSE06 supercell at one k-point, with the atoms held where r²SCAN left them after a search in PBEsol, and corrected for its size", "program": "VASP 6.6.1, with our DFT code for the band gap and the permittivities, and pydefect 0.10.1 for the correction", "known_error": "Hydrogen's levels were 0.09 eV from measured ones on average in eight semiconductors, though in wide gaps it came out deep where a shallow state is also seen."}, "notes": ["Charges from +1 to −1 were calculated, in a supercell of 112 atoms whose images lie 11.9 Å apart. There, at one mean-value k-point, away from Γ, VASP relaxed eleven defect structures with PBEsol, and then, with r²SCAN, the best at each charge that the defect held. A relaxation stops, often at its first step in the second functional, once it is predicted to gain under 4 meV more in the first or 8 meV in the second, and that gain is counted. One that runs out of steps may have up to 50 meV left. The size correction (after Kumagai and Oba) uses a static permittivity of 9.2 to 11.5 by axis.", "Only its likeliest places were calculated, so a lower one may have been missed. Only the nearest neighbours are listed, so longer bonds may be left out.", "The remaining notes are on the crystal's structure and ground state.", "The gap in r²SCAN is typically 20 to 30% too narrow, by our tests."], "caution": "Some of these results are doubtful; see the notes after them.", "structure": {"cell": {"a": 7.967, "b": 8.807, "c": 10.588, "beta": 94.86}, "sites": [["Ca", "4e", -0.0009, 0.2127, 0.1297], ["Ca", "4e", 0.4615, 0.236, 0.1468], ["Ga", "4e", 0.1749, 0.554, 0.1392], ["Ga", "4e", 0.2356, 0.059, 0.3698], ["Ga", "4e", 0.2898, 0.6096, 0.6177], ["Ga", "4e", 0.3011, 0.0951, 0.8907], ["O", "4e", 0.029, 0.5285, 0.825], ["O", "4e", 0.1362, 0.7426, 0.0702], ["O", "4e", 0.2085, 0.0703, 0.044], ["O", "4e", 0.2317, 0.2454, 0.2856], ["O", "4e", 0.2753, 0.0848, 0.5411], ["O", "4e", 0.2752, 0.587, 0.303], ["O", "4e", 0.3723, 0.5633, 0.7819], ["O", "4e", 0.4871, 0.6639, 0.5525]], "relaxed_in": "r²SCAN", "starting_structure": "a measured one from the Crystallography Open Database"}, "values": {"host_band_gap_eV": 4.88, "stable_charges": [1, -1], "transition_levels": [{"charges": "+1/-1", "above_valence_band_eV": 4.15, "below_conduction_band_eV": 0.74}]}, "ground_state": {"method": "r²SCAN", "program": "our DFT code", "energy_above_hull_meV_per_atom": 1, "magnetic_order": "none"}, "notes_on_the_results": {"notes": ["VASP then ran HSE06 on two of the defect's structures and on the perfect cell, with the atoms held. Those are the states that were stable in r²SCAN or might become so, and the hybrid hasn't tested any other charge. The valence-band top is the perfect cell's highest level, moved by r²SCAN's step from its k-point to the true top, and the gap of 4.9 eV is HSE06's by our DFT code.", "As the Fermi level rises through the gap, the defect's charge goes from +1 to −1. (+1/−1) lies 4.15 eV above the valence-band top and 0.74 eV below the conduction-band bottom. It takes more than one electron at once (negative U), and there the charge 0 lies 0.69 eV higher by a hydrogen-like estimate.", "Counting from the valence-band top, the study from r²SCAN's energies, in the same gap, has (+1/−1) at 3.98 eV.", "At a charge of +1, it has 1 O at 1.02 Å. At a charge of −1, it has 2 Ga at 1.79 to 2.04 Å and 1 Ca at 2.45 Å.", "HSE06 often makes so wide a gap too narrow, by a few tenths of an eV or, in the widest, by over 2 eV, so levels may lie further from one edge or both than is given, and one just inside the true gap may be missed.", "Another form of this crystal is 3 meV per atom lower, so this one may be unstable to a distortion that this supercell can't hold."]}, "run_times": {"this_property": ["Our DFT code, r²SCAN single point (56 atoms, 18 k-points): 14 s on 16 vCPUs (AMD EPYC).", "Our DFT code, HSE06 single point (56 atoms, 8 k-points): 2.6 min on 32 vCPUs (AMD EPYC).", "Our DFT code, r²SCAN single point with band energies (56 atoms, 36 k-points, bands at 4 k-points): 22 s on 16 vCPUs (AMD EPYC).", "Our DFT code, r²SCAN DFPT Γ-point phonons, permittivity and Born charges with their ground state (56 atoms, 18 k-points, further k-points of its own for the field's response): 12 min on 16 vCPUs (AMD EPYC).", "pydefect, finite-size charge corrections, 13 runs: 2 to 3 s each on 4 vCPUs (AMD EPYC), summing to 34 s.", "Its runs, timed or not, include those on the perfect crystal, and the semilocal search for the defect's structures."]}}